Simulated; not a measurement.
{"fragment": "TiI4", "formula": "TiI4", "covered_by": "CH3*, 12 in the cell, or 8.8 a nm²", "face": "γ-TiAl(110)", "about": "Part of a network of reactions for the thermal atomic layer deposition of TiAl on itself. The slab was cut from the crystal at rev-vdW-DF2's lattice (a = 2.808, c = 4.064 Å), and is 8.4 Å thick, with its lowest 57% of atoms held and Al outermost. Its indices are those of the usual four-atom cell, whose a is √2 times that one. In rev-vdW-DF2 it had the lowest surface energy, by only 1 to 3%, of 8 endings of 5 low-index faces that aren't polar, each in its smallest cell, at chemical potentials midway between those of the film's equilibria with its two neighbouring solids. In rev-vdW-DF2's tests of this slab with Cl, CO and an adatom, a finer k-mesh than the energies' moved an energy of adsorption by up to 0.02 eV (1.3%), a wider cell (where the site was the same) by 0.02 eV (1.4%), and more held layers by 0.09 eV (6.0%), where the percentages are of those energies' mean size. The film is taken to be this form of the crystal, though it may grow in another, or be amorphous. The clean slab has no moment in rev-vdW-DF2, but r²SCAN+rVV10 has a magnetic state that is 5 meV an atom lower, which isn't used.", "method": "Plane-wave PAW DFT in our DFT code. rev-vdW-DF2 made the structures and vibrations, from starts that learned potentials proposed, and r²SCAN+rVV10, optB88-vdW and RPBE are single points on those structures. optB88-vdW is close kin to rev-vdW-DF2, so their agreement shows little. RPBE has no dispersion, so it binds large fragments too weakly, to the slab and to each other. A star marks what is adsorbed. Energies are electronic, with no zero-point energy unless they say so. PET-MAD ran with D3 dispersion. The slab is Al48Ti36, with its lowest 48 atoms held, in a cell of 1.37 nm² by 30 Å, with a dipole correction. Its k-mesh is 2×2 shifted for structures and 3×3 for energies, which are extrapolated from a Gaussian smearing of 0.2 eV. Each energy had a search for lower electronic states. rev-vdW-DF2's also tested for a magnet, and the other methods have spin only where it found one. In a bond or a structure the slab's atoms are marked (s) and the layer's (l), and z is from the slab's highest atom under the layer alone. Atoms count as bonded within 1.22 times the sum of their covalent radii plus 0.1 Å, and hollows of different stacking aren't told apart. Wavenumbers are with the slab held still, so by the reduced mass the stretch of a bond to one of its atoms is too low, by up to about half where that atom is much the lighter. The layer is held still too, so the stretch of a heavy atom's bond to one of its light atoms can be several times too low. The layer's copies are spectators, and whatever the equation names is added to them. Every structure has that same count, which stay whole on the slab but are arranged anew, and its energy is taken against the layer alone, as its own search arranged it, which needn't be the lowest way. What is added can squeeze the spectators into the rest of a small cell, which can cost more than on a wide face at this coverage. Only a metal atom that is added, bare or in a complex, may bond to spectators, and not if one of its ligands is their like. Any other bond to one counts as another species, and so as another step. Whether such a layer would form, or last at a process's temperature, isn't tested here.", "the_layer_alone_in_rev-vdW-DF2": {"copies_by_their_bonds": {"C to 1 Al": 10, "C to 1 Al and 2 Ti; H to 1 Ti (×2)": 2}, "it_rebuilds_the_face": "It moves atoms of the slab by up to about 1.5 Å."}, "known_errors": ["Against 9 binding energies of H, O and small molecules on Ru, Rh and Ir, derived from measurements, the mean absolute error was 0.33 eV (29% of the mean size) in rev-vdW-DF2, 0.49 (43%) in r²SCAN+rVV10, 0.33 (29%) in optB88-vdW and 0.29 (25%) in RPBE. In rev-vdW-DF2, all of them were too strong. RPBE's error is mostly that of NH₃ and two alkanes, which it binds too weakly or not at all. In rev-vdW-DF2, 7 differences between them of over 0.2 eV (0.61 on average) were 25% off, and 100% had the right sign. So rev-vdW-DF2 missed our pass mark (0.2 eV and 25%, with differences under 50% off and 85% right in sign). Trends between faces are barely tested. No measured case had a halogen, a precursor or a large ligand, or was on Mo or a compound.", "In all 26 whole reactions that were checked against tabulated enthalpies (of metal halides, carbonyls and RuO₄), all four methods put the way from the gaseous precursor to the film too far uphill, by a mean 1.6 to 1.9 eV a molecule (47% to 57% of the mean size). Their spread doesn't show this error, and how it's shared among the steps is unknown.", "That check is of clean faces. Among spectators only two values were checked, water's binding among O on Ru and CO's barrier to burning among O on Rh (with 0.44 of a layer, against the measured 0.5), and the mean absolute error was 0.18 eV (20% of the mean size) in rev-vdW-DF2, 0.33 (37%) in r²SCAN+rVV10, 0.18 (21%) in optB88-vdW and 0.27 (30%) in RPBE. These are too few for a pass.", "A lower arrangement may exist. A fragment that is no step's reactant has seldom had such a start.", "Of 161 random states and tops on covered faces, a search twice as long from another seed found one lower by over 0.1 eV for 29 (18%), by 1.12 eV at most, and only a higher one for 25. It found one for 1 of the 2 that had none.", "In 14 random cases with no spin in the narrower cells, VASP's r²SCAN+rVV10 gave the saddles' heights over their two ends within 0.008 eV of this program's on average (1.0% of their mean size), and 0.04 eV at worst."], "search": "The learned potential PET-MAD relaxed 112 starts, and then 64 changes to the lowest. The starts brought the free molecule down onto the layer or into a hole in it, or took its poses from the clean face, so a lower form may lie behind a barrier. Some were set aside, as two spectators came within bonding distance (29 starts); one of the slab's atoms left its site (11 starts); a spectator broke up (1 start). Another learned potential relaxed the lowest again. DFT relaxed 6 of the proposed structures.", "reaction": "TiI4(g) → TiI4*", "its_energy_eV": {"covered": {"rev-vdW-DF2": -0.73, "r²SCAN+rVV10": -0.75, "optB88-vdW": -0.92, "RPBE": 0.35, "range": "1.27 eV, 185% of their mean size (0.19 eV without RPBE)", "signs": "differ, but only by RPBE's"}, "clean": {"rev-vdW-DF2": -0.99, "r²SCAN+rVV10": -0.96, "optB88-vdW": -1.12, "RPBE": -0.17}}, "rise_from_the_clean_face_eV": {"rev-vdW-DF2": 0.27, "r²SCAN+rVV10": 0.21, "optB88-vdW": 0.2, "RPBE": 0.52, "range": "0.32 eV, 107% of their mean size (0.07 eV without RPBE)", "signs": "agree"}, "in_rev-vdW-DF2": {"bonded": "no bond to the slab", "bonded_on_the_clean_face": "I to 1 Al (×3)", "bonds_to_the_slab_Å": "none, and the nearest contact is 3.50 Å", "own_bonds_Å": {"Ti1–I2": 2.55, "Ti1–I3": 2.57, "Ti1–I4": 2.56, "Ti1–I5": 2.62}, "bader_charge_e": -0.23, "bader_charges_e": {"Ti1": 1.52, "I2": -0.41, "I3": -0.43, "I4": -0.41, "I5": -0.49}, "work_function_eV": {"the_layer_alone": 4.26, "with_it": 4.74}, "moment_of_the_cell_μB": 0.26, "wavenumbers_cm-1": "10 12 18 22 27 30 49 51 59 61 62 139 279 307 314", "to_the_nearest_spectators_Å": ["I5–H(l) 2.95", "I5–H(l) 3.15", "I5–H(l) 3.16"], "structure_Å": "Ti1 0.00 0.00 4.73; I2 -1.53 -0.62 6.68; I3 2.08 -1.51 4.72; I4 0.70 2.46 4.87; I5 -1.35 -0.35 2.51; H(l) 0.27 1.47 0.85; H(l) -4.17 0.76 1.65; H(l) -4.06 -1.92 2.11"}, "notes": ["TiI4* is bound differently on the clean face (I to 1 Al (×3)), so the two faces' values are of unlike states."], "doubts": ["Some of these results are doubtful; see the notes after them."], "notes_on_the_results": {"doubts": ["TiI4*, with the layer, moves an atom of the slab by about 1.87 Å, so it doesn't simply lie on the face as that was cut.", "TiI4* has a moment, but r²SCAN+rVV10 would make the whole slab a magnet. So that method ran without spin, and its energy includes rev-vdW-DF2's change with spin, of -0.01 eV.", "TiI4* has a moment in RPBE that differs from rev-vdW-DF2's by over 2 μB, so that energy may include the slab's own magnetism.", "TiI4* on the clean face has a moment, but r²SCAN+rVV10 would make the whole slab a magnet. So that method ran without spin, and its energy includes rev-vdW-DF2's change with spin, of -0.06 eV.", "TiI4* on the clean face has a moment in RPBE that differs from rev-vdW-DF2's by over 2 μB, so that energy may include the slab's own magnetism.", "The layer itself may not last. In rev-vdW-DF2 a structure of it in which one of the slab's atoms left its site lay 0.18 eV lower, and was set aside."]}, "run_times": ["a search for a fragment's layers with the learned potential PET-MAD (172 atoms): 9,040 s on 16 vCPUs (AMD EPYC).", "anneals by molecular dynamics, and relaxations with a learned potential, and not DFT (132 atoms): 129 s on one shared H100.", "relaxations with a learned potential, and not DFT, 2 runs (132 to 137 atoms): 2 to 3 s each on one shared H100.", "rev-vdW-DF2 relaxation of a slab in our DFT code, 11 runs (132 to 137 atoms): 113 to 667 s each on 16 vCPUs (AMD EPYC, Intel Xeon).", "rev-vdW-DF2 single point on a slab in our DFT code, with a search for lower electronic states, 6 runs (132 to 137 atoms): 38 to 536 s each on 16 vCPUs (AMD EPYC, Intel Xeon).", "a search for a fragment's poses with the learned potential PET-MAD (89 atoms): 401 s on 16 vCPUs (AMD EPYC).", "a search for a fragment's poses among spectators with the learned potential PET-MAD (137 atoms): 1,908 s on 16 vCPUs (Intel Xeon).", "r²SCAN+rVV10 single point on a slab in our DFT code, with a search for lower electronic states, 3 runs (132 to 137 atoms): 213 to 995 s each on 16 vCPUs (AMD EPYC, Intel Xeon).", "optB88-vdW single point on a slab in our DFT code, with a search for lower electronic states, 2 runs (132 atoms): 99 to 176 s each on 16 vCPUs (Intel Xeon).", "RPBE single point on a slab in our DFT code, with a search for lower electronic states, 2 runs (132 atoms): 47 s each on 16 vCPUs (AMD EPYC).", "rev-vdW-DF2 single point on a slab in our DFT code, with a search for lower electronic states (137 atoms): 276 s on 32 vCPUs (AMD EPYC).", "rev-vdW-DF2 force constants of an adsorbate by finite differences in our DFT code (137 atoms): 1,378 s on 16 vCPUs (Intel Xeon).", "optB88-vdW single point on a slab in our DFT code, with a search for lower electronic states (137 atoms): 271 s on 32 vCPUs (AMD EPYC).", "RPBE single point on a slab in our DFT code, with a search for lower electronic states (137 atoms): 1,084 s on 32 vCPUs (Intel Xeon)."]}